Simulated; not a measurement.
{"formula": "Ca2AsP", "space_group": "R3m", "property": "band gap", "method": {"name": "HSE06, without phonons or spin–orbit coupling, but for the values that name the coupling", "program": "dft", "known_error": "In our tests on 27 semiconductors to which it gave under 1 eV, HSE06 missed the measured gap by 0.2 eV on average."}, "notes": ["In our tests on 16 gaps under 4 eV, HSE06 with the coupling was 0.2 eV narrower than measured on average, and it can be 1 eV narrower in an ionic crystal.", "Coordinates of k are in the reciprocal axes of the conventional cell."], "caution": "The crystal's structure or ground state is in some doubt; see the notes after the results.", "values": {"band_gap_eV": 0.55, "gap_type": "indirect", "valence_top_at": "zone-boundary point k = (0, 0, 1.5)", "conduction_bottom_at": "Γ", "least_direct_gap_eV": 0.9, "least_direct_gap_at": "Γ", "band_gap_with_spin_orbit_eV": 0.49}, "structure": {"cell": {"a": 4.507, "c": 34.437}, "sites": [["Ca", "3a", 0, 0, 0], ["Ca", "3a", 0, 0, 0.0929], ["Ca", "3a", 0, 0, 0.2561], ["Ca", "3a", 0, 0, 0.51], ["As", "3a", 0, 0, 0.7074], ["As", "3a", 0, 0, 0.8055], ["P", "3a", 0, 0, 0.6349], ["P", "3a", 0, 0, 0.8772]], "relaxed_in": "r²SCAN+rVV10", "starting_structure": "a calculated one from the Alexandria database"}, "ground_state": {"method": "r²SCAN+rVV10", "program": "dft", "energy_above_hull_meV_per_atom": 87, "band_gap_eV": 0.19, "magnetic_order": "none"}, "notes_on_the_results": {"notes": ["At their nearest, the two edges' k-points lie 0.27 Å⁻¹ apart.", "The gap with spin–orbit coupling is HSE06's, less the 0.06 eV that the coupling takes from the gap in r²SCAN on this structure.", "The remaining notes are on the crystal's structure and ground state.", "Another structure of this formula, one from Alexandria in space group P-6m2, lies 69 meV per atom below the crystal."]}, "run_times": {"this_property": ["HSE06 single point with band energies, 2 runs (8 atoms, 100 k-points, bands at 3 k-points): 83 s to 1.9 min each on 16 vCPUs (Intel Xeon).", "r²SCAN single point, 2 runs (8 atoms): 5 s (50 k-points) and 15 s (242 k-points) on 4 vCPUs (Intel Xeon).", "r²SCAN single point with band energies, 2 runs (8 atoms, 121 k-points): 10 s (bands at 13 k-points) and 31 s (bands at 88 k-points) on 4 vCPUs (Intel Xeon).", "r²SCAN+SOC single point with band energies (8 atoms, 100 k-points, with a search for the band edges over many further k-points): 36 s on 16 vCPUs (Intel Xeon).", "Together these used 66 vCPU-minutes.", "Of these, the runs added for a study of the band edges with spin–orbit coupling (methods run: r²SCAN, r²SCAN+SOC) used 14 vCPU-minutes.", "A calculation may also rest on runs that weren't added for it."]}}